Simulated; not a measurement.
{"formula": "CaH2", "space_group": "Pnma", "property": "lattice thermal conductivity", "of": {"temperature_K": 300}, "method": {"name": "the phonons' Boltzmann equation with three-phonon, four-phonon and isotope scattering, and wave-like tunnelling between branches, on forces from r²SCAN", "program": "Our DFT code, phono3py 4.13 and FourPhonon 1.3, with our own scripts for the force constants", "known_error": "In our test of r²SCAN near 300 K on 44 crystals that are bonded in three dimensions, it lay typically 13% above single crystals' measured values and 50% above polycrystals', and one in ten was off by a factor of 2. None of those was a metal or a magnet, or held hydrogen."}, "notes": ["The conductivity is a mean over directions, for the perfect lattice as it is at 0 K, whether or not that survives to this temperature.", "The force constants were fitted to the forces in 118 randomly displaced supercells, with Born charges found by perturbation theory in our DFT code with r²SCAN.", "The strongest bonds set the cubic forces' share, which says little of a loosely held atom.", "The carriers' medians are weighted by the heat that each mode carries, and that of the free path needn't be the product of the other two. These medians follow whichever modes still carry the heat, so more scattering can raise them.", "Branches are counted from the lowest at each wavevector.", "The phonons' mesh has 637 wavevectors, and a listed mode's share of the heat is that of all its equivalent wavevectors together. The modes nearest Γ also stand for the longer waves that the mesh misses, so their shares, and those of the lowest frequencies, depend on the mesh.", "Tunnelling between branches is in the conductivity, and is left out of the shares of the heat and of the medians.", "The grains' walls are taken to scatter every phonon. The values by axis within one grain have the bulk crystal's tunnelling.", "Hydrogen's zero-point motion is large, and its effect on the force constants is left out. In our test, r²SCAN gave LiH 1.5 times its measured conductivity, and NaH 3 times a pressed pellet's.", "Wavevectors q are in the reciprocal axes of the conventional cell.", "The remaining notes are on the crystal's structure and ground state.", "The gap in r²SCAN is typically 20 to 30% too narrow, by our tests."], "caution": "The crystal's structure or ground state is in some doubt; see the notes after the results.", "values": {"conductivity_W_per_m_K": 14, "conductivity_by_axis_W_per_m_K": {"a": 13, "b": 15, "c": 13}, "isotopically_pure_conductivity_W_per_m_K": 15, "conductivity_in_100_nm_grains_W_per_m_K": 9.9, "conductivity_by_axis_within_one_100_nm_grain_W_per_m_K": {"a": 9.3, "b": 11, "c": 9.0}, "frequency_below_which_heat_is_carried_in_100_nm_grains_cm-1": {"50%": 143, "90%": 217}, "percent_of_heat_by_the_lowest_three_branches_in_100_nm_grains": 47, "lattice_thermal_diffusivity_mm2_per_s": 7.6, "isochoric_heat_capacity_MJ_per_m3_K": 1.78, "heat_carriers": {"median_free_path_nm": 23, "median_speed_km_per_s": 3.1, "median_lifetime_ps": 7.6, "percent_of_heat_capacity_that_carries_half_the_heat": 5.4}, "frequency_below_which_heat_is_carried_cm-1": {"50%": 123, "90%": 211}, "percent_of_heat_by_frequency_cm-1": {"0 to 50": 9, "50 to 75": 19, "75 to 100": 9, "100 to 125": 14, "125 to 150": 11, "150 to 175": 11, "175 to 200": 11, "200 to 225": 10, "225 to 250": 4, "over 250": 2}, "percent_of_heat_by_branch": {"1": 15, "2": 19, "3": 22, "4": 6, "5": 4, "6": 5, "7 to 36": 29}, "modes_that_carry_the_most_heat": [{"branch": 3, "at": "q = (0, 0, 1/7)", "equivalent_wavevectors": 2, "frequency_cm-1": 50, "speed_km_per_s": 7.0, "lifetime_ps": 39, "percent_of_heat": 2.3}, {"branch": 3, "at": "q = (1/7, 0, 0)", "equivalent_wavevectors": 2, "frequency_cm-1": 55, "speed_km_per_s": 6.7, "lifetime_ps": 34, "percent_of_heat": 2.2}, {"branch": 3, "at": "q = (1/7, 0, 1/7)", "equivalent_wavevectors": 4, "frequency_cm-1": 74, "speed_km_per_s": 6.7, "lifetime_ps": 20, "percent_of_heat": 2.1}, {"branch": 3, "at": "q = (0, 1/13, 0)", "equivalent_wavevectors": 2, "frequency_cm-1": 50, "speed_km_per_s": 6.8, "lifetime_ps": 28, "percent_of_heat": 1.6}, {"branch": 3, "at": "q = (1/7, 1/13, 1/7)", "equivalent_wavevectors": 8, "frequency_cm-1": 87, "speed_km_per_s": 6.2, "lifetime_ps": 9.3, "percent_of_heat": 1.5}, {"branch": 3, "at": "q = (1/7, 1/13, 0)", "equivalent_wavevectors": 4, "frequency_cm-1": 73, "speed_km_per_s": 6.5, "lifetime_ps": 14, "percent_of_heat": 1.4}, {"branch": 2, "at": "q = (1/7, 0, 1/7)", "equivalent_wavevectors": 4, "frequency_cm-1": 46, "speed_km_per_s": 4.2, "lifetime_ps": 32, "percent_of_heat": 1.3}, {"branch": 2, "at": "q = (1/7, 1/13, 0)", "equivalent_wavevectors": 4, "frequency_cm-1": 47, "speed_km_per_s": 4.1, "lifetime_ps": 31, "percent_of_heat": 1.2}], "heat_capacity_weighted_anharmonic_linewidth_percent_of_frequency": 1.8, "cubic_forces_at_classical_thermal_displacements_percent_of_harmonic": 19, "four_phonon_percent_of_heat_carrying_phonons_scattering": 10, "tunnelling_percent_of_conductivity": 2}, "structure": {"cell": {"a": 5.888, "b": 3.555, "c": 6.759}, "sites": [["Ca", "4c", 0.2392, 0.25, 0.1111], ["H", "4c", 0.3557, 0.25, 0.4278], ["H", "4c", 0.4737, 0.25, 0.8238]], "relaxed_in": "r²SCAN", "starting_structure": "a measured one from the Crystallography Open Database"}, "ground_state": {"method": "r²SCAN", "program": "our DFT code", "energy_above_hull_meV_per_atom": 0, "magnetic_order": "none"}, "notes_on_the_results": {"notes": ["The conductivity would be 13% higher without four-phonon scattering, and 4% lower in the relaxation-time approximation.", "Our own correction for the longest sound waves, which phono3py's mesh samples poorly, gives 9% of the conductivity.", "By the fitted force constants, the lowest optical mode at Γ is 123 cm⁻¹, moving the atoms mostly along b, with 98% of its kinetic energy on Ca; and the lowest mode of the waves that double the cell, at q = (0, 0, 1/2), is 87 cm⁻¹, moving the atoms mostly along b, with 97% of its kinetic energy on Ca.", "A separate calculation of its harmonic spectrum, by frozen waves, found no imaginary mode at its own wavevectors.", "The remaining notes are on the crystal's structure and ground state.", "Only estimates put some other structures of this formula higher, so one may still be lower. They rest partly on a stored DFT result in VASP's r²SCAN, shifted by a fit to the scale of our DFT code's r²SCAN, and partly on a structure that a learned potential relaxed, and DFT didn't."]}, "run_times": {"this_property": ["Drawing of randomly displaced supercells: 2 s on 4 vCPUs (Intel Xeon).", "Our DFT code, r²SCAN single point, 90 runs: from 6 s (48 atoms, 12 k-points) to 18 s (60 atoms, 3×3×3 k-mesh) on 16 vCPUs, summing to 15 min.", "Our DFT code, r²SCAN single point, 32 runs: from 13 s to 19 s (both of those: 36 atoms, 18 k-points) on 4 vCPUs (AMD EPYC), summing to 8.2 min.", "Our DFT code, r²SCAN DFPT permittivity and Born charges with their ground state (12 atoms, 60 k-points, further k-points of its own for the field's response): 8 s on 16 vCPUs (AMD EPYC).", "phono3py and FourPhonon, phonon Boltzmann transport with three-phonon scattering and randomly sampled four-phonon processes, after a fit of force constants to given forces (12 atoms, 637 three-phonon q-points): 2.4 min on 16 vCPUs (Intel Xeon).", "Together these used 5.2 vCPU-hours."]}}